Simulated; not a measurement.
{"formula": "HfPd9Bi2", "space_group": "P4/mmm", "property": "optical response and colour of a metal", "method": {"name": "r²SCAN", "program": "dft", "known_error": "In our tests on 21 metals, its reflectance near 633 nm missed the measured one by 4 percentage points in the median, but by 19 to 28 in copper, TiN and AuAl₂, and in an earlier test by 38 in VN."}, "notes": ["The spectrum is that of independent particles, without local fields or spin–orbit coupling. The free electrons' damping isn't calculated, but taken as 0.1 eV. The transitions between bands are smeared by 0.1 eV, and their lifetimes, which would smooth peaks and dips, are left out.", "A reflectance is a flat surface's at normal incidence, and the colour is that of its mirror reflection in daylight. They and ε are means over polarisations. The film is free-standing and has that mean ε, and the sunlight is AM1.5G. The sphere is far smaller than the wavelength, and a value for a range is a mean over photon energy.", "The lowest plasmon is taken as the first energy at which ε₁ rises through zero with an ε₂ under 2, or under 5 if that zero is sharp."], "structure": {"cell": {"a": 4.056, "c": 12.24}, "sites": [["Hf", "1a", 0, 0, 0], ["Pd", "1c", 0.5, 0.5, 0], ["Pd", "2e", 0, 0.5, 0.5], ["Pd", "2h", 0.5, 0.5, 0.3285], ["Pd", "4i", 0, 0.5, 0.1559], ["Bi", "2g", 0, 0, 0.3322]], "relaxed_in": "r²SCAN", "starting_structure": "a calculated one from the Alexandria database"}, "values": {"unscreened_plasma_energy_of_free_electrons_eV": 3.26, "least_unscreened_plasma_energy_over_polarisations_eV": 2.35, "polarisation_of_plasmon_and_onset": "across c", "lowest_plasmon_eV": null, "interband_onset_eV": null, "reflectance_percent": {"450 nm": 58, "550 nm": 61, "633 nm": 60, "650 nm": 60}, "permittivity_at_633_nm": {"ε1": 2.6, "ε2": 33}, "interband_ε2": {"0.5 eV": 38, "0.75 eV": 44, "1 eV": 36, "1.25 eV": 32, "1.5 eV": 28, "2 eV": 33, "3 eV": 15, "5 eV": 7.5}, "colour_CIELAB": {"L*": 82, "a*": -1, "b*": 3, "C*": 3}, "sunlight_absorbed_by_an_opaque_piece_percent": 41, "daylight_through_a_10_nm_film_percent": 16, "width_of_hyperbolic_range_eV": 0.0, "absorption_of_a_small_sphere_in_water_um2_per_um3": {"400 to 700 nm": 12, "700 to 1350 nm": 4.0}, "mean_interband_ε2_from_800_to_2500_nm": 36}, "ground_state": {"method": "r²SCAN", "program": "dft", "energy_above_hull_meV_per_atom": 20, "magnetic_order": "none"}, "notes_on_the_results": {"notes": ["The free electrons' plasma energy is 3.26 eV (3.6 across c and 2.3 along c). The plasmon is given for light polarised across c, where the crystal conducts best. That polarisation's ε₁ first rises through zero at 0.68 eV, but with an ε₂ of 41 that is too damped to count as a plasmon. That polarisation has no plasmon up to 24 eV.", "For light polarised across c, the ε₂ of the transitions between bands is already over 1 at 0.3 eV, the lowest energy that is looked at, so no onset is given.", "At 633 nm, depending on the polarisation, it reflects 62% across c and 55% along c, a contrast of 7 points.", "The absorption of a small sphere of it in water has no strong, clear peak between 0.5 and 5 eV, but rises to 68 μm² per μm³ by 5 eV. The sphere's plasmon needs ε₁ near −3.5 and a small ε₂.", "From 0.35 eV to 0.67 eV, ε₁ is negative for one polarisation and positive for another, and that is the widest of several such stretches. But to count as hyperbolic it has to be larger in size than ε₂ in both, and no such range is 0.05 eV wide. Within that stretch it comes nearest at 0.53 eV, where ε is −24 + 42i across c and 25 + 45i along c."]}, "run_times": {"this_property": ["r²SCAN single point with independent-particle optics (12 atoms, 288 k-points, 222 bands, k·p interpolation between the k-points): 3.8 min on 4 vCPUs (AMD EPYC)."]}}